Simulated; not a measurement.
{"formula": "Ag2HgSnS4", "space_group": "I-42m", "property": "Mössbauer parameters", "of": {"nucleus": "119Sn"}, "method": {"name": "r²SCAN+rVV10", "program": "dft", "known_error": "In our tests its isomer shifts missed 27 measured ones by 0.12 mm/s on average, and its splittings were typically a quarter off, and too large for tin(II)."}, "notes": ["The parameters are for atoms at rest. Velocities are for the γ ray of 23.87 keV. The splitting has the sign of eQVzz, for the excited level's tabulated quadrupole moment Q of −132 mb (Stone, IAEA, INDC(NDS)-0833, 2021).", "The isomer shift is against CaSnO₃ or SnO₂, from the density at the nucleus by a straight line that is fitted to the measured shifts of 27 sites. How well it ranks similar crystals hasn't been tested.", "Spin–orbit coupling is left out, which can move the gradients at and beside Hg and Sn. In our tests it moved some heavy elements' by next to nothing, and Bi's in Bi₂Se₃ by over half.", "The remaining notes are on the crystal's structure and ground state.", "The ground state's two gaps alone don't show whether spin–orbit coupling has inverted the bands.", "r²SCAN+rVV10 puts Cu's and Ag's filled d levels too high, so such a compound's gap is typically 0.6 to 1.1 eV too narrow, and can close."], "structure": {"cell": {"a": 5.719, "c": 11.889}, "sites": [["Ag", "4d", 0, 0.5, 0.25], ["Hg", "2a", 0, 0, 0], ["Sn", "2b", 0, 0, 0.5], ["S", "8i", 0.2385, 0.2385, 0.3772]], "relaxed_in": "r²SCAN+rVV10", "starting_structure": "a calculated one from the Alexandria database"}, "values": {"sites": {"Sn": {"isomer_shift_mm_per_s": 1.44, "quadrupole_splitting_mm_per_s": 0.02, "Vzz_1e21_V_per_m2": -0.27, "asymmetry": 0, "Vzz_axis": "along c"}}}, "ground_state": {"method": "r²SCAN+rVV10", "program": "dft", "energy_above_hull_meV_per_atom": 21, "magnetic_order": "none"}, "notes_on_the_results": {"notes": ["By Löwdin's projections, Sn's valence shell holds 1.19 s and 1.96 p electrons, of which the p orbital along the axis of Vzz holds 0.64 electrons, and the two across it 0.66 each on average. These counts move charge from anions to cations, so they compare only between sites with like neighbours, and to about 0.03 electron. In our tests an imbalance of under 0.2 electron followed the gradient poorly. In a few test crystals an s electron was worth about +3.6 mm/s of shift, and a p electron −0.4."]}, "run_times": {"this_property": ["r²SCAN+rVV10 single point with electric field gradients (8 atoms, 200 k-points): 13 s on 4 vCPUs (AMD EPYC).", "r²SCAN+rVV10 single point (8 atoms, 200 k-points): 17 s on 4 vCPUs (AMD EPYC).", "Together these used 2.0 vCPU-minutes."]}}